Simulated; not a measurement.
{"formula": "ScCo2", "space_group": "Fd-3m", "property": "relaxed structure and formation energy", "method": {"name": "r²SCAN", "program": "dft", "known_error": "On magnetic metals in our tests, it missed measured formation enthalpies by 0.08 eV per atom and volumes by 2% on average."}, "notes": ["A learned potential took the relaxation's first steps, and DFT finished it. No distortion of lower symmetry was looked for, except any that an order of spins or orbitals brings, so the crystal may be unstable against one.", "The hull is built from a list of measured and predicted phases of these elements, in the same method. Most of those were relaxed by a learned potential and then loosely by DFT, which in a few left the potential's cell as it was.", "In our tests the cohesive energies of 22 transition metals missed by 0.4 eV per atom on average, and a compound carries its elements' errors in proportion.", "The states at the Fermi level are averaged over about 0.1 eV.", "r²SCAN puts the magnetic metals Cr, Fe and Co too low in energy beside many of their compounds, so one that has been made can seem unstable, most of all where that element is among its competing phases. In our tests, the formation energies of CoSb, Co₂P, Zr₂Co, HfCo₂, FeGe, FeSi and Cr₃Si lay about 0.1 to 0.2 eV per atom above measured ones, but those of Pt's alloys with Cr or Fe (CrPt₃, FePt, FePt₃ and Fe₃Pt) lay about as far below.", "r²SCAN can give a metal moments that are too large, or that the real one lacks, and can choose the wrong order."], "caution": "Some of these results are doubtful; see the notes after them.", "values": {"formation_energy_eV_per_atom": -0.275, "energy_above_hull_meV_per_atom": 0, "cohesive_energy_eV_per_atom": 4.77, "band_gap_eV": 0.0, "states_at_fermi_level_per_eV_per_atom": 0.98, "unenhanced_sommerfeld_coefficient_mJ_per_K2_per_mol_of_atoms": 2.32, "density_g_per_cm3": 6.6, "volume_Å3_per_atom": 13.66, "magnetic_order": "ferromagnetic", "kind_of_order_is_decided_in_this_method": true, "net_moment_μB_per_formula_unit": 2.1, "dimensions_of_bonding": 3, "is_polar": false, "nearest_neighbours_Å": {"Co–Co": 2.44, "Sc–Co": 2.86}, "neighbours": {"Sc": "12 Co at 2.86 Å and 4 Sc at 2.99 Å", "Co": "6 Co at 2.44 Å and 6 Sc at 2.86 Å [icosahedron]"}, "lowest_mixture_of_other_formulas": [{"formula": "ScCo3", "space_group": "R-3m", "share_of_atoms": 0.667, "formation_energy_eV_per_atom": -0.191, "structure_is_by_analogy": true}, {"formula": "ScCo", "space_group": "Pm-3m", "share_of_atoms": 0.333, "formation_energy_eV_per_atom": -0.295, "structure_is_from": "the Materials Project"}], "energy_above_that_mixture_meV_per_atom": -49}, "measured": ["Measured at an unlisted temperature: a = 6.890 Å (Voprosy Teorii i Primeneniya Redkozem Metal., Akad. Nauk SSSR 1983, 153, 1964; COD 1524430). The relaxed volume is 0.3% larger.", "The measured enthalpy of formation is −0.337 ± 0.022 eV per atom, by direct synthesis calorimetry, taken here to be of the form with space group Fd-3m (Selhaoui and Kleppa, Journal of Alloys and Compounds, 1993).", "A measured enthalpy of formation is usually for about 298 K, and from the elements in their standard states. It includes zero-point motion and the heat that the compound and its elements take up from 0 K, which a calculated formation energy leaves out.", "Measured: Sommerfeld coefficient 6.13 mJ/(K²·mol of atoms) (zero field, at 0 K, low-temperature heat capacity).", "Measured: Sommerfeld coefficient 8.13 mJ/(K²·mol of atoms) (MgCu2 type).", "Measured: band gap 0 eV (MgCu2 type, a metal, no gap).", "Measured: formation enthalpy -97.49 kJ/mol (powder, direct synthesis calorimetry).", "Measured: formation enthalpy -97.5 kJ/mol (give or take 0.022, by direct synthesis calorimetry).", "Measured: volume 13.63 Å³/atom (diffraction)."], "structure": {"origin_choice": 2, "cell": {"a": 6.896}, "sites": [["Sc", "8a", 0.125, 0.125, 0.125], ["Co", "16d", 0.5, 0.5, 0.5]], "relaxed_in": "r²SCAN", "before_relaxation": {"source": "a measured one from the Crystallography Open Database", "space_group": "Fd-3m", "origin_choice": 2, "cell": {"a": 6.89}, "sites": [["Sc", "8a", 0.125, 0.125, 0.125], ["Co", "16d", 0.5, 0.5, 0.5]]}}, "notes_on_the_results": {"notes": ["In a separate calculation of its elastic constants at 0 K, a strain lowered the structure's energy, so it came out mechanically unstable. These values are for it undistorted.", "The formation energy is relative to hcp Sc (ferromagnetic in r²SCAN, unlike the real metal; the moments lower it by about 40 meV per atom) and ferromagnetic fcc Co (lower in r²SCAN than its usual form).", "Another structure of this formula, one built by analogy with a form of ScFe₂, in space group P6_3/mmc, is level with the crystal, and has nearly the same volume.", "The relaxed crystal is itself among the listed phases, one from the Materials Project, and the Materials Project or the COD lists a sample in its space group."]}, "run_times": {"relaxation_and_ground_state": ["r²SCAN single point, 9 runs: from 6 s (6 atoms, 8×8×8 k-mesh, light settings) to 53 s (12 atoms, 256 k-points, spin-polarised, light settings) on 4 vCPUs, summing to 3.9 min.", "r²SCAN single point (12 atoms, 578 k-points, spin-polarised): 93 s on 16 vCPUs (Intel Xeon).", "r²SCAN relaxation (6 atoms, 8×8×8 k-mesh, spin-polarised, 4 steps): 21 s on 4 vCPUs (AMD EPYC).", "r²SCAN relaxation, 3 runs (spin-polarised): from 23 s (6 atoms, 8×8×8 k-mesh, 2 steps) to 84 s (12 atoms, 256 k-points, 9 steps) on 16 vCPUs (AMD EPYC), summing to 2.8 min.", "r²SCAN single point with band energies (6 atoms, 10×10×10 k-mesh, bands at 108 k-points, spin-polarised): 15 s on 4 vCPUs (AMD EPYC).", "Together these used 88 vCPU-minutes."]}}